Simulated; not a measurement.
{"material": "amorphous SiO₂/largely crystalline HfO₂ with an oxide layer of 75% Li and 25% Eu", "family": "dipole layers between amorphous silica and largely crystalline hafnia", "design": {"dopant": "Li", "codopant": "Eu", "share": 25}, "added_cations_1e14_per_cm2": {"Eu": 1.81, "Li": 5.44}, "method": "Learned potentials made this structure. NEP89 quenched the two films, and PET-MAD relaxed them, and then, with every mass set to 25 u, melted the middle of the stack at 5000 K, held it at 3200 K for 4.5 ps, cooled it to 1400 K in 9 ps and then to 100 K, and relaxed it. r²SCAN in VASP at 420 eV (PAW, Γ point, dipole correction) then relaxed it for up to 12 steps, towards 0.12 eV/Å. Atoms tagged 0 stayed where the potentials put them, and those tagged 2 moved as one body. A threshold shift is the vacuum step of a blank, which is the same stack with a layer of HfO₂, less this stack's. The learned potential is poor for open 4f shells, so it melted Y in place of Eu, and only the DFT relaxation tells the two apart. There Eu is trivalent, with its 4f electrons held in the core, so their levels are left out of the gap. Our DFT code has no PAW file of Eu, Gd or Yb with 4f in the core, so VASP calculated these cells. The undoped ones are our DFT code's.", "check_against_measurements": "This method missed its check: for six elements, differences between mean shifts were 0.32 V off, where 0.25 was allowed and predicting no change gives 0.44. That supports a large change's direction, and not its size. The other quantities are unchecked. No measured shift was compared for Eu. No measured shift was compared for Li.", "limits": "There is no silicon channel, gate metal or fixed charge, and the layer was put at the interface by hand. The potentials have no explicit long-range electrostatics. PET-MAD's energies favour large dipoles more than r²SCAN's do, so it probably exaggerates differences between layers. The slab's free faces can set its gap. The melt's height is fixed by an assumed volume for each oxide, which the added thickness mostly repeats.", "note": "This is one small glass. Its step scatters from glass to glass by 0.6 to 1.2 V, depending on the layer, so only the mean of many is a prediction. A state's shares are of its weight inside VASP's PAW spheres, and another division would give other shares.", "zero_of_the_shifts": "The blank only adds HfO₂ to HfO₂, which should shift nothing, yet its vacuum step lies 0.26 ± 0.05 V from that of the stack with no layer, for an unknown cause. So the zero of these shifts is unsure by about that much, and those from the blank were mostly more negative than the measured ones.", "threshold_shift_of_all_cells_V": {"mean": -0.708, "standard_error": 0.075, "cells": 128, "mean_from_the_stack_with_no_layer": -0.443}, "r2SCAN": {"vacuum_step_hafnia_less_silica_eV": -0.472, "slab_gap_eV": 3.89, "highest_filled_state_shares": {"O": 0.88, "Si": 0.0, "Hf": 0.1, "Eu": 0.0, "Li": 0.02}, "lowest_empty_state_shares": {"O": 0.53, "Si": 0.42, "Hf": 0.03, "Eu": 0.01, "Li": 0.02}, "threshold_shift_V": -0.699, "largest_force_left_eV_per_angstrom": 0.12, "dopants": {"Eu": {"effective_coordination_number": 5.83, "oxygen_bond_angstrom": 2.311, "share_of_its_oxygens_on_Si": 0.5, "share_of_its_oxygens_on_Hf": 0.75}, "Li": {"effective_coordination_number": 3.1, "oxygen_bond_angstrom": 1.953, "share_of_its_oxygens_on_Si": 0.62, "share_of_its_oxygens_on_Hf": 0.38}}, "Si_O_Si_bridges": 44, "oxygens_on_one_Si": 9, "O_O_bonds": 0}, "structure_from_the_learned_potentials": {"cell_angstrom": [10.5, 10.5, 28.0], "elements": "O O O O O Si Si O O O O O O O Si O O Si O O O Si Si Si Si O O Si O O O Si O Si O O O O O O O Si O O O Si O Si O O Si Si O O Si O Si O O Si Si O O O Si O Si O O Si O Si Hf Hf Hf Hf Hf O O O O Hf O O Hf O Hf Hf Hf O O O O Hf O Hf O O O O O O O O O O O O O O O Hf Hf O Hf O Hf O O O Hf O Hf O O O O Hf O Hf O Hf Hf Hf O O O O O O O O O Hf Eu O Li O O Li O Li Eu Li Li O Li O", "tags": "11101111001111100001111010001011000001101101100001000001001011000110000121212121212221212211122211122221221121121221221211112211111121221221221111111111111111", "positions_angstrom": [[4.616, 7.114, 13.965], [2.767, 5.813, 12.382], [2.204, 4.532, 10.168], [6.349, 4.383, 5.883], [6.97, 8.954, 9.434], [4.316, 5.814, 12.982], [1.659, 4.668, 11.741], [5.374, 5.905, 11.745], [3.03, 7.819, 6.235], [0.044, 4.913, 8.613], [10.3, 0.44, 9.942], [0.05, 4.944, 11.487], [8.348, 10.286, 11.516], [7.815, 4.971, 11.457], [2.004, 10.198, 12.179], [4.617, 9.996, 6.404], [5.6, 1.878, 5.889], [1.66, 4.864, 8.67], [2.139, 3.711, 7.637], [4.688, 4.7, 14.11], [7.459, 7.661, 11.626], [8.266, 4.417, 14.835], [2.565, 9.774, 9.132], [7.954, 4.515, 6.147], [6.846, 6.218, 11.146], [3.749, 8.804, 8.584], [10.024, 2.492, 7.569], [2.183, 3.877, 6.016], [4.65, 2.152, 10.469], [4.959, 3.397, 7.962], [2.825, 1.112, 12.155], [9.189, 3.991, 11.658], [3.728, 3.622, 5.587], [8.817, 10.15, 6.283], [9.662, 0.844, 5.552], [1.021, 2.878, 5.421], [1.15, 9.013, 8.582], [5.13, 10.323, 11.954], [6.58, 6.364, 9.472], [2.187, 6.271, 8.074], [1.662, 3.554, 12.864], [4.471, 1.27, 11.896], [5.723, 0.973, 8.362], [9.441, 8.467, 10.02], [2.306, 9.628, 10.685], [6.803, 7.678, 8.434], [1.872, 5.429, 5.608], [10.202, 9.527, 9.066], [5.679, 7.827, 7.265], [6.585, 9.397, 15.21], [5.149, 3.364, 6.335], [10.038, 2.383, 5.941], [9.385, 9.998, 7.784], [8.171, 4.303, 7.763], [5.798, 0.552, 6.78], [3.111, 0.85, 8.732], [9.48, 3.697, 8.511], [8.848, 3.365, 5.401], [9.483, 2.255, 12.019], [4.233, 8.568, 7.07], [8.013, 8.901, 10.72], [8.999, 3.395, 9.996], [7.244, 10.468, 6.4], [8.555, 5.945, 5.631], [9.135, 7.288, 6.35], [4.874, 2.178, 13.139], [4.464, 1.832, 8.914], [8.223, 7.359, 7.709], [0.26, 7.228, 6.528], [1.817, 6.752, 6.563], [8.934, 8.699, 5.548], [9.73, 0.722, 11.458], [0.901, 1.299, 22.163], [4.978, 4.77, 18.435], [3.496, 3.05, 21.078], [10.12, 8.183, 18.403], [8.744, 6.55, 21.055], [0.812, 3.057, 18.762], [2.379, 4.798, 20.782], [3.847, 6.553, 19.018], [7.624, 4.8, 20.77], [2.311, 2.941, 17.323], [4.867, 3.054, 22.551], [7.309, 10.044, 22.588], [6.161, 1.298, 22.174], [9.329, 10.061, 18.959], [3.497, 6.551, 21.075], [7.588, 2.92, 17.149], [8.742, 10.049, 21.054], [2.053, 3.047, 22.599], [1.312, 1.056, 17.269], [3.845, 5.392, 16.773], [0.876, 6.524, 18.52], [6.161, 4.799, 22.171], [10.111, 3.049, 22.53], [0.905, 4.797, 22.165], [1.276, 4.679, 16.918], [9.192, 4.223, 13.503], [1.756, 6.627, 15.178], [4.906, 1.306, 20.593], [4.906, 8.3, 20.591], [7.31, 6.55, 22.586], [2.052, 6.55, 22.592], [3.718, 0.104, 15.264], [7.625, 8.299, 20.767], [10.153, 1.303, 20.573], [8.867, 3.067, 18.826], [6.374, 1.304, 16.747], [10.154, 8.303, 20.575], [7.422, 3.04, 15.033], [2.838, 2.975, 15.407], [6.163, 8.297, 22.17], [5.462, 5.983, 15.595], [7.309, 3.051, 22.588], [0.905, 8.3, 22.162], [3.551, 3.45, 18.893], [3.494, 10.053, 21.074], [4.865, 10.053, 22.546], [6.104, 6.676, 17.564], [2.05, 10.05, 22.595], [2.833, 10.151, 16.949], [8.92, 6.449, 18.871], [5.356, 1.099, 18.539], [3.816, 9.975, 18.874], [10.112, 6.551, 22.529], [4.865, 6.551, 22.551], [3.857, 8.232, 16.818], [5.017, 8.16, 18.453], [8.811, 8.378, 16.91], [2.249, 6.721, 16.979], [3.877, 1.501, 17.351], [10.288, 4.801, 18.328], [8.742, 3.05, 21.055], [10.167, 1.373, 18.434], [2.378, 1.302, 20.78], [10.154, 4.798, 20.577], [8.884, 1.236, 16.877], [2.38, 8.303, 20.781], [4.904, 4.804, 20.592], [1.312, 8.755, 17.369], [10.109, 10.055, 22.528], [7.625, 1.299, 20.776], [6.201, 2.956, 18.763], [7.636, 9.991, 16.675], [4.985, 2.457, 15.224], [7.348, 5.772, 14.907], [2.817, 2.417, 13.569], [6.391, 9.751, 18.297], [5.928, 4.185, 16.658], [1.976, 7.449, 13.628], [8.976, 4.457, 16.437], [1.963, 4.683, 14.918], [4.786, 9.352, 13.891], [6.513, 4.426, 8.909], [0.08, 2.787, 13.524], [2.537, 9.127, 13.208], [7.984, 6.652, 17.12], [0.418, 0.112, 12.419]]}, "structure_after_r2SCAN": {"cell_angstrom": [10.5, 10.5, 28.0], "elements": "O O O O O Si Si O O O O O O O Si O O Si O O O Si Si Si Si O O Si O O O Si O Si O O O O O O O Si O O O Si O Si O O Si Si O O Si O Si O O Si Si O O O Si O Si O O Si O Si Hf Hf Hf Hf Hf O O O O Hf O O Hf O Hf Hf Hf O O O O Hf O Hf O O O O O O O O O O O O O O O Hf Hf O Hf O Hf O O O Hf O Hf O O O O Hf O Hf O Hf Hf Hf O O O O O O O O O Hf Eu O Li O O Li O Li Eu Li Li O Li O", "tags": "11101111001111100001111010001011000001101101100001000001001011000110000121212121212221212211122211122221221121121221221211112211111121221221221111111111111111", "positions_angstrom": [[4.602, 7.134, 13.841], [2.697, 5.903, 12.267], [2.192, 4.51, 10.151], [6.349, 4.383, 5.883], [6.971, 8.961, 9.421], [4.245, 5.85, 12.867], [1.599, 4.73, 11.687], [5.309, 5.922, 11.634], [3.03, 7.819, 6.235], [0.044, 4.913, 8.613], [10.274, 0.445, 9.934], [0.001, 4.99, 11.39], [8.336, 10.278, 11.521], [7.747, 4.948, 11.397], [1.982, 10.246, 12.142], [4.617, 9.996, 6.404], [5.6, 1.878, 5.889], [1.66, 4.864, 8.67], [2.139, 3.711, 7.637], [4.582, 4.709, 13.969], [7.431, 7.655, 11.608], [8.23, 4.467, 14.706], [2.566, 9.784, 9.114], [7.954, 4.515, 6.147], [6.807, 6.22, 11.109], [3.749, 8.804, 8.584], [10.024, 2.492, 7.569], [2.183, 3.877, 6.016], [4.605, 2.241, 10.391], [4.959, 3.397, 7.962], [2.798, 1.163, 12.057], [9.157, 4.011, 11.623], [3.728, 3.622, 5.587], [8.817, 10.15, 6.283], [9.662, 0.844, 5.552], [1.021, 2.878, 5.421], [1.15, 9.013, 8.582], [5.071, 10.33, 11.703], [6.581, 6.362, 9.442], [2.187, 6.271, 8.074], [1.604, 3.638, 12.824], [4.445, 1.292, 11.756], [5.723, 0.973, 8.362], [9.436, 8.463, 10.019], [2.275, 9.645, 10.662], [6.803, 7.678, 8.434], [1.872, 5.429, 5.608], [10.202, 9.527, 9.066], [5.679, 7.827, 7.265], [6.662, 9.48, 15.048], [5.149, 3.364, 6.335], [10.038, 2.383, 5.941], [9.385, 9.998, 7.784], [8.171, 4.303, 7.763], [5.798, 0.552, 6.78], [3.104, 0.856, 8.68], [9.48, 3.697, 8.511], [8.848, 3.365, 5.401], [9.455, 2.272, 11.984], [4.233, 8.568, 7.07], [8.003, 8.899, 10.714], [8.956, 3.389, 9.976], [7.244, 10.468, 6.4], [8.555, 5.945, 5.631], [9.135, 7.288, 6.35], [4.909, 2.151, 12.998], [4.449, 1.86, 8.855], [8.223, 7.359, 7.709], [0.26, 7.228, 6.528], [1.817, 6.752, 6.563], [8.934, 8.699, 5.548], [9.704, 0.738, 11.447], [0.866, 1.331, 21.932], [4.938, 4.789, 18.243], [3.46, 3.081, 20.847], [10.103, 8.21, 18.196], [8.708, 6.581, 20.823], [0.761, 3.081, 18.555], [2.344, 4.83, 20.551], [3.806, 6.587, 18.795], [7.589, 4.832, 20.539], [2.264, 2.956, 17.161], [4.831, 3.085, 22.32], [7.273, 10.075, 22.357], [6.125, 1.329, 21.943], [9.268, 10.094, 18.716], [3.461, 6.583, 20.844], [7.558, 2.955, 16.987], [8.706, 10.081, 20.822], [2.017, 3.079, 22.368], [1.299, 1.054, 17.114], [3.811, 5.39, 16.591], [0.838, 6.556, 18.325], [6.126, 4.831, 21.94], [10.075, 3.081, 22.298], [0.87, 4.828, 21.934], [1.25, 4.708, 16.756], [9.188, 4.271, 13.398], [1.741, 6.633, 15.016], [4.87, 1.337, 20.361], [4.871, 8.331, 20.36], [7.274, 6.581, 22.354], [2.016, 6.581, 22.36], [3.756, 0.169, 15.127], [7.59, 8.33, 20.536], [10.118, 1.334, 20.342], [8.834, 3.093, 18.629], [6.4, 1.318, 16.618], [10.118, 8.335, 20.344], [7.417, 3.074, 14.885], [2.739, 2.954, 15.252], [6.127, 8.328, 21.938], [5.415, 5.992, 15.443], [7.274, 3.082, 22.356], [0.869, 8.332, 21.931], [3.507, 3.496, 18.695], [3.459, 10.084, 20.843], [4.83, 10.084, 22.315], [6.065, 6.706, 17.357], [2.015, 10.082, 22.364], [2.811, 10.171, 16.772], [8.896, 6.488, 18.656], [5.343, 1.107, 18.35], [3.787, 9.988, 18.658], [10.076, 6.582, 22.298], [4.83, 6.583, 22.32], [3.839, 8.26, 16.608], [4.99, 8.187, 18.241], [8.823, 8.401, 16.696], [2.227, 6.738, 16.812], [3.847, 1.537, 17.204], [10.255, 4.84, 18.133], [8.707, 3.082, 20.824], [10.142, 1.405, 18.226], [2.342, 1.333, 20.548], [10.118, 4.829, 20.346], [8.897, 1.298, 16.659], [2.345, 8.335, 20.55], [4.868, 4.836, 20.361], [1.309, 8.774, 17.196], [10.074, 10.087, 22.297], [7.589, 1.33, 20.545], [6.161, 2.979, 18.573], [7.683, 10.035, 16.537], [4.941, 2.427, 15.111], [7.283, 5.797, 14.712], [2.796, 2.48, 13.428], [6.358, 9.752, 18.098], [5.91, 4.221, 16.49], [1.893, 7.495, 13.477], [8.93, 4.532, 16.288], [1.949, 4.693, 14.766], [4.842, 9.389, 13.738], [6.614, 4.338, 9.043], [0.058, 2.808, 13.501], [2.511, 9.182, 13.177], [7.966, 6.688, 16.909], [0.403, 0.154, 12.402]]}, "run_times": ["melt and quench of 2 cells with the learned potential PET-MAD, 64 runs (158 atoms): 2,385 to 8,023 s each on 4 vCPUs (AMD EPYC, Intel Xeon).", "r²SCAN relaxation in VASP, 128 runs (158 atoms): 841 to 3,343 s each on 16 vCPUs (AMD EPYC, Intel Xeon).", "HSE06 single point in VASP, 4 runs (158 atoms): 1,158 to 1,667 s each on 16 vCPUs (AMD EPYC, Intel Xeon)."]}